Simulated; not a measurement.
{"formula": "C6H13NO4", "space_group": "P2/c", "property": "relaxed structure and formation energy", "method": {"name": "r²SCAN+rVV10", "program": "dft", "known_error": "On molecular and organic crystals with hydrogen in our tests, none with a Hubbard U, it put 14 formation energies 0.1 eV per atom below their measured enthalpies, and made volumes 5% too small, on average. Its competing phases and elements may have used one too. Put on one zero, their energies agreed within 0.13 meV per atom in nine of ten, but about one magnetic run in fifty ended in another state."}, "notes": ["The hull is built from a list of measured and predicted phases of these elements, in the same method. Most of those were relaxed by a learned potential and then loosely by DFT, which in a few left the potential's cell as it was.", "The formation energy leaves out zero-point energy, which matters with so much hydrogen.", "An organic compound can lie far above the hull and still keep, since its bonds change only over high barriers.", "The groups are judged by their atoms' distances, and leave out bonds to metals.", "A label such as C1 counts that element's sites, in the structure's order.", "The formation energy is relative to graphite, H₂ molecules, O₂ molecules and N₂ molecules.", "Another structure of this formula may hold other molecules, as an isomer does, and then isn't a form of the same compound.", "The gap in r²SCAN+rVV10 is typically 20 to 30% too narrow, by our tests."], "structure": {"cell": {"a": 8.404, "b": 5.45, "c": 10.916, "beta": 123.72}, "sites": [["C", "4g", 0.0456, 0.1003, 0.3336], ["C", "4g", 0.3533, 0.4105, 0.747], ["C", "4g", 0.407, 0.2721, 0.1159], ["H", "2a", 0, 0, 0], ["H", "4g", 0.2523, 0.4721, 0.252], ["H", "4g", 0.2829, 0.3042, 0.6459], ["H", "4g", 0.3096, 0.1475, 0.1204], ["H", "4g", 0.3291, 0.391, 0.0198], ["H", "4g", 0.4266, 0.2904, 0.8427], ["H", "4g", 0.4809, 0.1721, 0.3844], ["O", "4g", 0.0625, 0.0048, 0.1299], ["O", "4g", 0.2058, 0.1896, 0.417], ["N", "2f", 0.5, 0.4304, 0.25]], "relaxed_in": "r²SCAN+rVV10", "before_relaxation": {"source": "a measured one from the Crystallography Open Database", "space_group": "P2/c", "cell": {"a": 8.386, "b": 5.7, "c": 11.04, "beta": 123.72}, "sites": [["C", "4g", 0.0458, 0.0952, 0.3329], ["C", "4g", 0.3556, 0.4066, 0.7502], ["C", "4g", 0.4052, 0.2908, 0.1178], ["H", "2a", 0, 0, 0], ["H", "4g", 0.267, 0.491, 0.254], ["H", "4g", 0.289, 0.306, 0.658], ["H", "4g", 0.314, 0.196, 0.123], ["H", "4g", 0.343, 0.398, 0.038], ["H", "4g", 0.42, 0.308, 0.83], ["H", "4g", 0.487, 0.198, 0.378], ["O", "4g", 0.0609, 0.0039, 0.131], ["O", "4g", 0.2041, 0.1783, 0.4145], ["N", "2f", 0.5, 0.4424, 0.25]]}}, "values": {"formation_energy_eV_per_atom": -0.47, "energy_above_hull_meV_per_atom": 154, "cohesive_energy_eV_per_atom": 4.34, "band_gap_eV": 4.15, "gap_is_direct": false, "least_direct_gap_eV": 4.18, "density_g_per_cm3": 1.3, "volume_Å3_per_atom": 8.66, "magnetic_order": "none", "covalent_groups_of_non_metals_per_formula_unit": {"C2HO4": 1, "C4H12N": 1}, "dimensions_of_bonding": 1, "is_polar": false, "nearest_neighbours_Å": {"C–H": 1.09, "H–O": 1.21, "C–O": 1.23, "C–N": 1.49}, "neighbours": {"C1": "2 O at 1.23 and 1.29 Å (127° apart) and 1 C at 1.54 Å", "C2 and C3": "3 H at 1.09 Å and 1 N at 1.49 Å", "H1": "2 O at 1.21 Å (180° apart)", "H2, H3, H4, H5, H6 and H7": "1 C at 1.09 Å", "O1": "1 H at 1.21 Å and 1 C at 1.29 Å", "O2": "1 C at 1.23 Å", "N": "4 C at 1.49 Å"}, "lowest_mixture_of_other_formulas": [{"formula": "H2O", "space_group": "R-3", "share_of_atoms": 0.375, "formation_energy_eV_per_atom": -1.067, "structure_is_from": "the Materials Project"}, {"formula": "NH3·H2O", "space_group": "Pbca", "share_of_atoms": 0.292, "formation_energy_eV_per_atom": -0.675}, {"formula": "C", "share_of_atoms": 0.229}, {"formula": "CH4", "space_group": "I-43m", "share_of_atoms": 0.104, "formation_energy_eV_per_atom": -0.258, "structure_is_from": "the Materials Project"}], "energy_above_that_mixture_meV_per_atom": 154}, "measured": ["Measured at 220 K: a = 8.386 Å, b = 5.700 Å, c = 11.040 Å and β = 123.72° (Mascal et al., Chemical Communications, 2000; COD 7110944). The relaxed volume is 5.3% smaller. In the measured cell, the relaxed fractional coordinates put every atom but H within 0.12 Å of its measured place, and every H within 0.28 Å. A measured place of H is often rough, above all where it was found with X-rays, which hardly see H and put it too near the atom that it is bonded to.", "Measured: volume 9.75 Å³/atom (298 K, diffraction).", "Measured: volume 9.14 Å³/atom (220 K, diffraction)."], "notes_on_the_results": {"notes": ["DFT reaches this structure both by itself and after a learned potential has taken the relaxation's first steps. No distortion of lower symmetry was looked for, except any that an order of spins or orbitals brings, so the crystal may be unstable against one.", "Its volume ends 5% smaller than in the measured structure from which it began. The calculation leaves out thermal and zero-point expansion.", "The strongest bonds, judged by their lengths, form chains and separate C₄H₁₂N groups, and the shortest contact between those is H–O at 2.27 Å. Between atoms other than H it is C–O at 3.04 Å.", "Another structure of this formula, a measured one (COD 2211746) in space group P2/c too but with its atoms arranged differently, lies 44 meV per atom below the crystal. That structure has a formation energy of −0.514 eV per atom and 9.0 Å³ per atom, and is listed with 48 atoms in its primitive cell. On its own mesh of k-points, that structure's gap is 3.6 eV in r²SCAN+rVV10.", "No moments survive from a start with parallel spins.", "The band gap is indirect, from the zone-boundary point k = (0, 0.5, 0) to the zone-boundary point k = (0.5, 0.5, 0). The least direct gap lies at the zone-boundary point k = (0.5, 0.5, 0). Here k is in the reciprocal axes of the conventional cell."]}, "run_times": {"relaxation_and_ground_state": ["The learned potential PET-MAD, first guess at the structure, which DFT may not use (48 atoms): 17 s on 4 vCPUs (Intel Xeon).", "r²SCAN+rVV10 single point, 2 runs (48 atoms, 24 k-points, spin-polarised): 13 to 22 s each on 16 vCPUs.", "r²SCAN+rVV10 relaxation, 4 runs (48 atoms): from 12 s (18 k-points, 9 steps) to 21 s (24 k-points, 12 steps) on 16 vCPUs (AMD EPYC), summing to 62 s.", "r²SCAN+rVV10 single point with band energies, 3 runs (48 atoms, 32 k-points): from 9 s (bands at 17 k-points) to 13 s (bands at 79 k-points) on 16 vCPUs (AMD EPYC), summing to 34 s.", "Together these used 36 vCPU-minutes."]}}